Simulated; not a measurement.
{"material": "amorphous Al₄₉Si₃₄La₁₇ oxynitride with 8% N", "family": "silicate glasses and oxynitrides", "design": {"base": "Al", "second": "Si", "second_percent": 34, "third": "La", "third_percent": 17, "fourth": null, "fourth_percent": 0, "nitrogen": 8}, "nominal_atomic_percent": {"Al": 18.8, "La": 6.52, "N": 4.93, "O": 56.69, "Si": 13.05}, "method": "One cell of this glass, which learned potentials quenched from the melt and DFT then relaxed. One cell's values scatter about the glass's. Springs kept the hot anions from pairing. So fast a quench leaves more disorder than a real glass has, and the composition may really crystallise or unmix. VASP then calculated the cells in r²SCAN+rVV10 at one k-point, without spin. A learned potential proposes how the ions follow a strain or a field, and directions in which it slides are pinned. That can leave one cell's modulus a fifth too high. The moduli are Voigt's averages, an upper bound. Neighbours are counted within 1.32 times the cation's usual distance to its three nearest anions, and their means are over the cations. The mean bond length averages each kind of bond's median. The formation energy is from the elements' crystals and molecules, with no correction. The electrons' responses are plain r²SCAN's. The spectrum is of independent electrons on a finer mesh, with the empty bands raised by HSE06's shift. Tauc's line is fitted where α is 30,000 to 200,000 per cm, and no gap is given where it ends well below the cells' lowest transitions. The index is at 633 nm, from ε∞ in a finite field, with that spectrum's dispersion.", "check_against_measurements": {"summary": "Against measurements on dense films and bulk glasses of oxides and oxynitrides, this method's mean error, and its root-mean-square error in a change, were: density 1% low and 5% (45 cases); Young's modulus 18% low and 21% (29 cases); index 1% high and 3% (34 cases); dielectric constant κ 3% low and 37% (76 cases); Tauc gap 13% low and 23% (31 cases, and 1 with no value). Over amorphous materials of all sorts, they were 1% high and 2% for 50 bond lengths, and 1% high and 13% for 53 coordination numbers. No formation energy or thermal conductivity was compared.", "properties": {"density": {"bar": "met", "least_change_taken_as_resolved": "12%"}, "Young's modulus": {"bar": "missed, with an error in a change of 21% (23% among films), against a bar of 11% and 64% for predicting no change", "least_change_taken_as_resolved": "26%"}, "refractive index": {"bar": "missed, with an error in a change of 4.1% among films, against a bar of 3.5% and 19% for predicting no change", "least_change_taken_as_resolved": "7%"}, "dielectric constant κ": {"bar": "missed, with an error in a change of 37% (45% among films), against a bar of 15% and 90% for predicting no change", "least_change_taken_as_resolved": "57%"}, "Tauc gap": {"bar": "missed, with an error in a change of 23%, against a bar of 9% and 39% for predicting no change", "least_change_taken_as_resolved": "26%"}, "mean bond length": {"bar": "missed, with an error in a change of 2.7% among films, against a bar of 2% and 22% for predicting no change", "least_change_taken_as_resolved": "4%"}, "mean coordination number": {"bar": "missed, with an error in a change of 13% (15% among films), against a bar of 10% and 69% for predicting no change", "least_change_taken_as_resolved": "17%"}}}, "atoms_in_the_cell": {"Al": 20, "La": 7, "N": 5, "O": 59, "Si": 13}, "density_g_per_cm3": 3.502, "youngs_modulus_gpa": 86.502, "mean_coordination": 4.625, "mean_bond_length_angstrom": 1.937, "formation_energy_ev_per_atom": -3.056, "bulk_modulus_gpa": 70.038, "shear_modulus_gpa": 33.42, "failures": [], "structure_from_the_learned_potential": {"cubic_cell_side_angstrom": 11.124, "positions_angstrom": {"Al": [[7.629, 7.764, 8.969], [0.576, 2.745, 8.686], [2.905, 1.991, 10.089], [2.314, 7.383, 10.47], [10.892, 10.926, 5.702], [10.065, 3.386, 0.229], [5.718, 10.348, 7.438], [3.009, 10.039, 0.374], [4.476, 6.447, 0.746], [4.055, 4.689, 5.976], [2.79, 4.674, 3.66], [3.629, 1.823, 4.427], [4.286, 6.961, 3.907], [0.097, 5.173, 5.503], [0.049, 4.036, 2.994], [2.421, 0.594, 7.222], [6.738, 6.589, 5.937], [8.409, 10.421, 1.368], [7.24, 5.03, 10.395], [2.258, 8.629, 2.452]], "La": [[5.987, 0.813, 0.014], [6.309, 4.258, 2.433], [0.205, 0.505, 2.29], [0.48, 8.165, 7.111], [9.746, 6.674, 0.749], [5.704, 9.829, 3.881], [9.438, 0.26, 9.244]], "N": [[2.426, 3.052, 0.372], [8.012, 5.725, 4.93], [6.535, 10.191, 1.609], [4.197, 0.303, 7.319], [1.181, 3.917, 4.57]], "O": [[4.548, 9.968, 10.585], [2.128, 10.281, 1.91], [9.4, 10.904, 6.673], [10.835, 10.481, 0.076], [2.393, 1.771, 5.775], [0.079, 1.261, 4.738], [10.091, 5.423, 2.986], [4.054, 3.577, 4.509], [2.98, 8.148, 0.921], [10.738, 9.337, 8.933], [9.297, 7.798, 3.511], [8.099, 9.431, 8.456], [5.105, 8.911, 8.173], [6.722, 4.25, 8.932], [5.791, 5.256, 0.286], [0.023, 9.496, 4.694], [4.753, 0.562, 4.316], [8.459, 4.105, 0.219], [1.871, 1.462, 8.777], [6.508, 8.452, 10.304], [8.375, 8.657, 0.837], [2.702, 5.772, 0.14], [8.243, 6.489, 10.024], [7.851, 3.581, 6.654], [7.671, 3.237, 3.95], [0.55, 5.582, 7.133], [1.426, 4.165, 9.179], [5.735, 7.424, 4.756], [4.163, 5.711, 2.57], [6.433, 0.609, 8.484], [1.621, 4.713, 2.269], [10.61, 2.798, 1.854], [4.185, 7.323, 10.128], [0.134, 4.77, 0.23], [2.019, 9.534, 10.082], [7.795, 6.111, 2.213], [7.102, 7.081, 7.519], [6.94, 9.907, 6.184], [1.118, 10.63, 6.822], [3.094, 4.724, 7.374], [5.622, 7.663, 1.508], [0.258, 2.583, 6.996], [8.275, 0.472, 0.021], [4.923, 2.387, 1.561], [9.387, 10.815, 2.689], [0.656, 7.974, 2.667], [2.653, 1.893, 2.903], [3.274, 0.78, 0.345], [10.456, 2.411, 9.89], [0.492, 7.769, 10.869], [0.17, 6.882, 5.002], [9.37, 8.324, 6.425], [1.936, 6.83, 8.769], [3.266, 5.919, 4.922], [4.527, 2.097, 9.488], [5.382, 2.8, 7.132], [3.535, 8.494, 3.623], [5.717, 5.123, 6.437], [9.951, 3.984, 5.21]], "Si": [[1.729, 4.567, 0.601], [8.44, 9.553, 6.828], [0.879, 2.482, 5.502], [5.086, 1.51, 8.074], [4.959, 8.661, 9.72], [3.331, 2.083, 1.45], [6.707, 8.657, 0.888], [1.825, 5.327, 8.136], [6.486, 3.984, 7.4], [10.84, 8.074, 3.973], [0.41, 9.318, 10.336], [8.339, 4.045, 5.16], [8.728, 6.246, 3.513]]}}, "structure_relaxed_by_dft": {"cubic_cell_side_angstrom": 11.109, "positions_angstrom": {"Al": [[7.629, 7.74, 8.956], [0.566, 2.754, 8.681], [2.905, 1.993, 10.072], [2.315, 7.382, 10.462], [10.879, 10.916, 5.69], [10.03, 3.372, 0.243], [5.72, 10.328, 7.44], [3.017, 10.029, 0.373], [4.459, 6.429, 0.747], [4.055, 4.678, 5.973], [2.782, 4.665, 3.656], [3.618, 1.828, 4.43], [4.26, 6.949, 3.915], [0.1, 5.177, 5.493], [0.025, 4.031, 3.017], [2.426, 0.596, 7.216], [6.73, 6.571, 5.92], [8.388, 10.41, 1.393], [7.227, 5.012, 10.387], [2.235, 8.622, 2.447]], "La": [[5.967, 0.804, 0.018], [6.324, 4.255, 2.429], [0.208, 0.512, 2.286], [0.514, 8.162, 7.085], [9.755, 6.68, 0.738], [5.68, 9.808, 3.886], [9.413, 0.262, 9.242]], "N": [[2.412, 3.041, 0.373], [7.972, 5.69, 4.885], [6.522, 10.172, 1.615], [4.2, 0.294, 7.324], [1.191, 3.916, 4.576]], "O": [[4.558, 9.95, 10.573], [2.134, 10.28, 1.909], [9.387, 10.897, 6.659], [10.852, 10.502, 0.062], [2.391, 1.779, 5.781], [0.082, 1.266, 4.732], [10.07, 5.432, 2.96], [4.055, 3.572, 4.509], [2.981, 8.145, 0.926], [10.736, 9.336, 8.903], [9.262, 7.803, 3.525], [8.095, 9.408, 8.444], [5.104, 8.88, 8.152], [6.725, 4.222, 8.921], [5.772, 5.245, 0.277], [0.038, 9.495, 4.675], [4.728, 0.555, 4.3], [8.409, 4.058, 0.233], [1.864, 1.474, 8.761], [6.507, 8.425, 10.287], [8.372, 8.658, 0.828], [2.683, 5.768, 0.152], [8.233, 6.467, 10.019], [7.857, 3.584, 6.633], [7.655, 3.183, 3.932], [0.564, 5.583, 7.116], [1.409, 4.176, 9.183], [5.713, 7.41, 4.757], [4.145, 5.704, 2.571], [6.443, 0.605, 8.489], [1.608, 4.696, 2.275], [10.58, 2.796, 1.867], [4.18, 7.302, 10.12], [0.113, 4.755, 0.236], [2.041, 9.523, 10.056], [7.781, 6.132, 2.177], [7.126, 7.057, 7.495], [6.937, 9.885, 6.177], [1.128, 10.617, 6.799], [3.103, 4.712, 7.38], [5.6, 7.652, 1.505], [0.237, 2.598, 6.991], [8.264, 0.483, 0.05], [4.919, 2.391, 1.564], [9.394, 10.774, 2.704], [0.623, 7.97, 2.634], [2.643, 1.901, 2.907], [3.281, 0.781, 0.347], [10.435, 2.407, 9.886], [0.502, 7.78, 10.856], [0.172, 6.877, 4.981], [9.382, 8.316, 6.404], [1.937, 6.833, 8.762], [3.254, 5.902, 4.928], [4.528, 2.103, 9.474], [5.393, 2.782, 7.11], [3.486, 8.472, 3.645], [5.715, 5.113, 6.427], [9.945, 3.982, 5.146]], "Si": [[1.711, 4.555, 0.605], [8.44, 9.535, 6.817], [0.874, 2.49, 5.502], [5.088, 1.503, 8.065], [4.958, 8.636, 9.704], [3.323, 2.084, 1.452], [6.698, 8.636, 0.888], [1.828, 5.326, 8.132], [6.488, 3.973, 7.385], [10.814, 8.075, 3.961], [0.428, 9.327, 10.304], [8.327, 4.017, 5.125], [8.701, 6.249, 3.492]]}}, "run_times": ["melt and quench on the learned potential PET-MAD-S 1.6 (with VASP's single points, to correct its pressure), 6 runs (99 to 104 atoms): 6,514 to 7,667 s each on 4 vCPUs (AMD EPYC).", "r²SCAN+rVV10 relaxation in VASP, 6 runs (99 to 104 atoms): 409 to 1,171 s each on 16 vCPUs (AMD EPYC).", "r²SCAN response to a field in VASP, 4 runs (99 atoms): 921 to 2,115 s each on 16 vCPUs (AMD EPYC, Intel Xeon).", "r²SCAN response to a field in VASP (again, by damped steps, as the Born charges had missed their sum rule) (99 atoms): 6,029 s on 16 vCPUs (AMD EPYC).", "r²SCAN+rVV10 force constants in VASP, 4 runs (99 atoms): 724 to 878 s each on 16 vCPUs (AMD EPYC).", "r²SCAN+rVV10 elastic constants in VASP, 6 runs (99 to 104 atoms): 847 to 1,632 s each on 16 vCPUs (AMD EPYC, Intel Xeon).", "HSE06 levels in VASP, 4 runs (99 atoms): 132 to 243 s each on 16 vCPUs (AMD EPYC, Intel Xeon).", "r²SCAN optical spectrum in VASP, 4 runs (99 atoms): 484 to 870 s each on 16 vCPUs (AMD EPYC)."]}